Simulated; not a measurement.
{"formula": "Ti3Ru4Zn", "space_group": "P4/mmm", "property": "electric field gradients and quadrupole couplings", "method": {"name": "r²SCAN", "program": "dft", "known_error": "In our tests on 74 crystals, 83 quadrupole couplings of various elements lay typically 10% from the measured ones, and within 25% four times in five, though small ones can be far off."}, "notes": ["The gradients are for atoms at rest. Vzz is the tensor's principal value of largest size. A coupling is the size of eQVzz/h, for the isotope's tabulated quadrupole moment Q (Stone, IAEA, INDC(NDS)-0833, 2021). A site's number counts its element's sites in the structure's order."], "values": {"sites": {"Ti1": {"Vzz_1e21_V_per_m2": -0.28, "asymmetry": 0.0, "isotope": "49Ti", "quadrupole_coupling_size_MHz": 1.66, "highest_NQR_line_MHz": 0.355}, "Ti2": {"Vzz_1e21_V_per_m2": 0.41, "asymmetry": 0.0, "isotope": "49Ti", "quadrupole_coupling_size_MHz": 2.42, "highest_NQR_line_MHz": 0.519}, "Ru1": {"Vzz_1e21_V_per_m2": 1.05, "asymmetry": 0.0, "isotope": "101Ru", "quadrupole_coupling_size_MHz": 11.7, "highest_NQR_line_MHz": 3.52}, "Ru2": {"Vzz_1e21_V_per_m2": -1.09, "asymmetry": 0.0, "isotope": "101Ru", "quadrupole_coupling_size_MHz": 12.1, "highest_NQR_line_MHz": 3.63}, "Zn": {"Vzz_1e21_V_per_m2": -0.8, "asymmetry": 0.0, "Vzz_axis": "along c (towards a neighbouring Ti)", "isotope": "67Zn", "quadrupole_coupling_size_MHz": 2.37, "highest_NQR_line_MHz": 0.711}}}, "structure": {"cell": {"a": 3.065, "c": 12.042}, "sites": [["Ti", "1a", 0, 0, 0], ["Ti", "2g", 0, 0, 0.2584], ["Ru", "2h", 0.5, 0.5, 0.1254], ["Ru", "2h", 0.5, 0.5, 0.3749], ["Zn", "1b", 0, 0, 0.5]], "relaxed_in": "r²SCAN", "starting_structure": "a calculated one from the Alexandria database"}, "ground_state": {"method": "r²SCAN", "program": "dft", "energy_above_hull_meV_per_atom": 8, "magnetic_order": "none"}, "notes_on_the_results": {"notes": ["At Ti1, Ti2, Ru1 and Ru2, a coarser mesh of k-points may change the gradient by up to a quarter, or by 0.04 × 10²¹ V/m² where it is small."]}, "run_times": {"this_property": ["r²SCAN single point with electric field gradients (8 atoms, 3,528 k-points): 19 s on 16 vCPUs (Intel Xeon).", "r²SCAN single point with electric field gradients (8 atoms, 1,734 k-points): 42 s on 4 vCPUs (Intel Xeon).", "Together these used 7.9 vCPU-minutes."]}}